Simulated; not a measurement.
{"formula": "CaPb2SnCl8", "space_group": "P2/m", "property": "orbital make-up of the electronic states", "method": {"name": "r²SCAN+rVV10, with Löwdin's projections of the states", "program": "our DFT code", "known_error": "In our tests on 61 crystals, our DFT code and VASP agreed within 0.05 eV on a centre and 1 point on a share nine times in ten, but another choice of orbitals often changes a share by 10 to 60% of itself, and typically moves a centre by 0.1 eV, or by 0.3 for an early metal's d and 0.7 for a metal's p."}, "notes": ["Our DFT code projects the states on free atoms' orbitals, made orthogonal by Löwdin's method, and our own script averages over energy, so counts and shares are approximate.", "A shell's centre is the mean energy of the middle 80% of its filled states, over all its element's atoms, and its marks are the means around their 10% and 90% points. Its count includes its share of the bonds, so a formally empty shell has one too.", "Energies are from the valence-band top, and states are counted down to −17 eV. A shell may have gaps between its marks, so its centre is a mean and needn't be a level. Weight in a distant band can pull a mark far out, and the centre too.", "The shares of the highest filled and the lowest empty state are means over any states that are degenerate with them. Those within 0.3 eV can differ, since a flatter band nearby can outweigh that state.", "The rest of the states lies in shells that aren't named, such as most elements' outer s, or in no orbital, as between the atoms. Most metals' empty p shells aren't projected on, so their neighbours' counts and shares take in part of that weight.", "The empty d shell of Ca is projected on for the shares, and not for the counts.", "The d shell of Ca is wide enough to take in part of the neighbours' states, so its weight in the filled states can be too high.", "These states are calculated without spin–orbit coupling, which would split Pb 6p and Sn 5p.", "The remaining notes are on the crystal's structure and ground state.", "Without spin–orbit coupling, the gap in r²SCAN+rVV10 of a halide of Tl or Pb is typically about 10% too narrow.", "With spin–orbit coupling a gap in r²SCAN+rVV10 is usually too narrow, so it needn't be nearer the real one than the gap without."], "values": {"filled_shells": {"Pb 6s": {"electrons_per_atom": 2.0, "centre_eV": -6.58, "lower_mark_eV": -8.3, "upper_mark_eV": -1.2}, "Pb 6p": {"electrons_per_atom": 1.2, "centre_eV": null, "lower_mark_eV": null, "upper_mark_eV": -2.7}, "Sn 5s": {"electrons_per_atom": 2.0, "centre_eV": -4.52, "lower_mark_eV": -7.5, "upper_mark_eV": -0.3}, "Sn 5p": {"electrons_per_atom": 1.3, "centre_eV": null, "lower_mark_eV": null, "upper_mark_eV": -2.7}, "Cl 3p": {"electrons_per_atom": 5.5, "centre_eV": -2.6, "lower_mark_eV": -4.0, "upper_mark_eV": -1.5}}, "shares_within_0.3_eV_of_the_valence_band_top_percent": {"Cl 3p": 62, "Sn 5s": 29, "Pb 6s": 4, "Pb 6p": 1, "Ca 3d": 1, "the rest": 2}, "shares_within_0.3_eV_of_the_conduction_band_bottom_percent": {"Pb 6p": 56, "Sn 5p": 22, "Cl 3p": 7, "Ca 3d": 1, "the rest": 13}, "shares_of_the_highest_filled_state_percent": {"Cl 3p": 64, "Sn 5s": 27, "Pb 6s": 7, "Pb 6p": 1, "the rest": 1}, "shares_of_the_lowest_empty_state_percent": {"Pb 6p": 69, "Sn 5p": 12, "Cl 3p": 3, "Ca 3d": 1, "the rest": 14}}, "structure": {"cell": {"a": 6.422, "b": 8.576, "c": 6.568, "beta": 90.06}, "sites": [["Ca", "1a", 0, 0, 0], ["Pb", "2l", 0.5, 0.2466, 0.5], ["Sn", "1b", 0, 0.5, 0], ["Cl", "2m", 0.2405, 0, 0.6568], ["Cl", "2n", 0.2469, 0.5, 0.6468], ["Cl", "4o", 0.2397, 0.2421, 0.1411]], "relaxed_in": "r²SCAN+rVV10", "starting_structure": "a calculated one from the Alexandria database"}, "ground_state": {"method": "r²SCAN+rVV10", "program": "our DFT code", "energy_above_hull_meV_per_atom": 61, "magnetic_order": "none"}, "notes_on_the_results": {"notes": ["Part of Pb 6p lies far down, among the s bands, which pull its lower mark down to −14.9 eV, and can pull its centre too, which comes out at −5.22 eV, so neither is given as a value.", "Part of Sn 5p lies far down, among the s bands, which pull its lower mark down to −14.9 eV, and can pull its centre too, which comes out at −5.13 eV, so neither is given as a value."]}, "run_times": {"this_property": ["Our DFT code, r²SCAN+rVV10 single point with density of states, 2 runs (12 atoms, 48 k-points, 567-point k-mesh for the density of states): 16 to 33 s each on 16 vCPUs.", "Of these, the runs added for the analysis of the shells (methods run: r²SCAN+rVV10) used 8.8 vCPU-minutes.", "Of these, the runs added for the analysis of the band edges (methods run: r²SCAN+rVV10) used 4.3 vCPU-minutes.", "A calculation may also rest on runs that weren't added for it."]}}